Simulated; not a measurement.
{"formula": "Bi2FeO(SeO3)2Cl3", "space_group": "P2_1/m", "property": "dielectric response", "method": {"name": "r²SCAN+U+rVV10 (U = 2.5 eV on Fe) finite displacements for the vibrations and the Born charges, by forces and Berry phases, and HSE06 perturbation theory for the electronic permittivity, at 0 K, in its magnetic order", "program": "dft", "known_error": "In our tests of this method on magnetic insulators in which HSE06 gave a value, most of them with a U, the electronic permittivity was typically 5% from the measured one (12 crystals, whose mean errors reached 10%), and the static one typically 7% (15, many measured at room temperature, whose mean errors reached 21%), but no tested crystal was made of layers or chains."}, "notes": ["Perturbation theory here doesn't take r²SCAN with spin, so the electronic permittivity is HSE06's, on the same structure.", "The indices and the reflectance, at normal incidence, hold well below the gap and above the vibrations, and the polarisability is by Clausius and Mossotti's relation. A single permittivity is a mean over directions, and the single index and the reflectance follow from the mean electronic permittivity. The principal indices are listed lowest first, and the birefringence is their spread.", "Tensors have x along a and y in the plane of a and b, and a Born tensor is that of the atom at its site's listed position, with a row for each direction of the field. An element's sites are numbered in the structure's order.", "The listed frequencies are harmonic, at Γ and transverse, with each degenerate set given once. Stability away from Γ wasn't calculated.", "The values leave out spin–orbit coupling.", "The remaining notes are on the crystal's structure and ground state.", "In our tests on oxides, the gap in r²SCAN with a U missed measured ones by 0.5 eV on average, and was about as often too wide as too narrow.", "r²SCAN+U+rVV10 can choose the wrong magnetic order, or give one to a crystal that really has none."], "structure": {"cell": {"a": 8.518, "b": 7.123, "c": 8.599, "beta": 107.11}, "sites": [["Bi", "2e", 0.2176, 0.25, 0.7717], ["Bi", "2e", 0.3083, 0.25, 0.2605], ["Fe", "2a", 0, 0, 0], ["Se", "2e", 0.7584, 0.25, 0.6781], ["Se", "2e", 0.8935, 0.25, 0.2889], ["Cl", "2e", 0.48, 0.25, 0.0275], ["Cl", "4f", 0.3824, 0.0142, 0.6182], ["O", "2e", 0.099, 0.25, 0.3759], ["O", "2e", 0.1059, 0.25, 0.0187], ["O", "2e", 0.934, 0.25, 0.6288], ["O", "4f", 0.1294, 0.5616, 0.8436], ["O", "4f", 0.2068, 0.562, 0.185]], "relaxed_in": "r²SCAN+U+rVV10 (U = 2.5 eV on Fe)", "starting_structure": "a measured one from the Crystallography Open Database"}, "values": {"static_permittivity": 22.6, "electronic_permittivity": 4.66, "ionic_permittivity": 17.9, "refractive_index": 2.16, "principal_refractive_indices": [2.101, 2.176, 2.199], "birefringence": 0.097, "reflectance_below_the_gap": 0.135, "electronic_polarisability_Å3_per_formula_unit": 32.7, "static_permittivity_tensor": [[19.8, 0, -3.7], [0, 30.9, 0], [-3.7, 0, 17.1]], "electronic_permittivity_tensor": [[4.63, 0, -0.15], [0, 4.83, 0], [-0.15, 0, 4.52]], "born_charges_e": [{"site": "Bi1", "mean": 4.99, "tensor": [[5.49, 0, -0.72], [0, 5.14, 0], [-0.57, 0, 4.36]]}, {"site": "Bi2", "mean": 4.97, "tensor": [[5.3, 0, 0.13], [0, 5.17, 0], [-0.08, 0, 4.43]]}, {"site": "Fe", "mean": 3.79, "tensor": [[3.35, 0.77, -0.19], [-0.11, 4.16, 0.21], [0.07, 0.28, 3.85]]}, {"site": "Se1", "mean": 3.52, "tensor": [[2.69, 0, -0.86], [0, 4.63, 0], [-0.47, 0, 3.23]]}, {"site": "Se2", "mean": 3.28, "tensor": [[2.85, 0, 0.96], [0, 4.16, 0], [0.49, 0, 2.84]]}, {"site": "Cl1", "mean": -1.33, "tensor": [[-1.45, 0, -0.07], [0, -0.34, 0], [-0.13, 0, -2.2]]}, {"site": "Cl2", "mean": -1.83, "tensor": [[-2.0, 0.8, 0.32], [0.84, -1.84, -0.35], [0.45, -0.27, -1.67]]}, {"site": "O1", "mean": -1.92, "tensor": [[-3.41, 0, -0.11], [0, -0.88, 0], [-0.43, 0, -1.47]]}, {"site": "O2", "mean": -2.76, "tensor": [[-2.28, 0, 0.01], [0, -3.25, 0], [-0.19, 0, -2.76]]}, {"site": "O3", "mean": -1.88, "tensor": [[-3.3, 0, -0.23], [0, -0.92, 0], [0.22, 0, -1.42]]}, {"site": "O4", "mean": -2.22, "tensor": [[-1.48, 0.59, 0.26], [-0.11, -3.46, 1.22], [0.74, 0.56, -1.72]]}, {"site": "O5", "mean": -2.27, "tensor": [[-1.14, 0.65, -0.05], [0.07, -3.63, -1.25], [-0.64, -0.77, -2.03]]}], "infrared_active_frequencies_cm-1": [57, 62, 64, 74, 82, 89, 97, 108, 109, 113, 128, 137, 144, 153, 155, 163, 171, 178, 194, 196, 204, 228, 234, 238, 265, 289, 306, 313, 326, 335, 343, 360, 371, 390, 394, 419, 479, 497, 501, 599, 650, 656, 705, 803, 817], "permittivity_that_each_adds": [1.58, 0.3, 0.99, 0.16, 1.72, 3.03, 0.01, 0.04, 2.91, 1.3, 0.03, 0.13, 0.15, 0.02, 2.01, 0.0, 0.02, 0.06, 0.0, 0.45, 0.04, 0.15, 0.08, 0.73, 0.01, 0.11, 0.06, 0.02, 0.07, 0.01, 0.06, 0.02, 0.02, 0.12, 0.0, 0.25, 0.05, 0.09, 0.56, 0.0, 0.22, 0.15, 0.07, 0.07, 0.05], "other_optical_frequencies_cm-1": [42, 54, 56, 67, 68, 95, 101, 110, 113, 116, 133, 137, 145, 150, 155, 168, 175, 188, 210, 213, 218, 228, 245, 271, 277, 303, 321, 322, 329, 351, 382, 400, 401, 477, 508, 517, 601, 672, 718, 719, 802, 817], "highest_polar_longitudinal_frequency_cm-1": 847}, "ground_state": {"method": "r²SCAN+U+rVV10", "program": "dft", "energy_above_hull_meV_per_atom": 0, "magnetic_order": "antiferromagnetic"}, "notes_on_the_results": {"notes": ["Light that passes straight through the layers has indices of 2.150 and 2.199, which differ by 0.049.", "For a field straight across the layers the static permittivity is 17.1. Of the 17.9 that the ions add to the mean permittivity, 3.03 comes from the vibration at 89 cm⁻¹ (kinetic energy 51% Bi, 18% Fe, 12% Se and 12% O), 2.91 from that at 109 cm⁻¹ (45% Cl, 25% Bi, 14% Se and 10% O) and 2.01 from that at 155 cm⁻¹ (43% Cl, 26% Fe and 25% O). The lowest vibration that adds 0.1 or more is at 57 cm⁻¹ (77% Bi and 17% Cl), and adds 1.58. The polar vibrations' mean frequency, weighted by what each adds and taken over inverse squares, is 95 cm⁻¹.", "The lowest optical vibration's kinetic energy is 77% Bi and 11% Se, and the highest one's 87% O and 12% Se.", "The structure's symmetry forbids piezoelectricity.", "For comparison, the crystal was relaxed again and calculated wholly in PBEsol, with a U of 3.5 eV on Fe, without dispersion forces. Its volume there is 0.2% smaller. Its gap on the k-mesh is then 1.78 eV. That gives a mean electronic permittivity of 5.65 and a static one of 26.7, with the lowest vibration at 38 cm⁻¹. That relaxation, and any run in PBEsol with phonons or Berry phases, count in this record's times, but not in its values."]}, "run_times": {"this_property": ["r²SCAN+U+rVV10 finite-difference Γ-point phonons with their ground state (30 atoms, 36 k-points, spin-polarised): 42 min on 16 vCPUs (Intel Xeon).", "r²SCAN+U+rVV10 single point with Berry-phase polarisation, 54 runs (30 atoms, 4×4×4 k-mesh, spin-polarised): 37 s to 2.4 min each on 16 vCPUs, summing to 68 min.", "HSE06 single point (30 atoms, 8 k-points, spin-polarised): 48 s on 16 vCPUs (Intel Xeon).", "HSE06 DFPT permittivity and Born charges with their ground state (30 atoms, 8 k-points, further k-points of its own for the field's response, spin-polarised): 17 min on 32 vCPUs (Intel Xeon).", "PBEsol+U single point (30 atoms, 24 k-points, spin-polarised): 22 s on 16 vCPUs (Intel Xeon).", "PBEsol+U relaxation, 2 runs (30 atoms, spin-polarised): 44 s (24 k-points, 11 steps) and 93 s (90 k-points, 2 steps) on 16 vCPUs (Intel Xeon).", "PBEsol+U single point with band energies, 3 runs (30 atoms, 90 k-points, spin-polarised): from 90 s (bands at 15 k-points) to 94 s (bands at 53 k-points) on 16 vCPUs, summing to 4.6 min.", "PBEsol+U DFPT Γ-point phonons, permittivity and Born charges with their ground state (30 atoms, 36 k-points, further k-points of its own for the field's response, spin-polarised): 18 min on 16 vCPUs (Intel Xeon).", "Together these used 45 vCPU-hours."]}}